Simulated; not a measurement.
{"material": "YC₂ on 3C-SiC(001)", "family": "contacts to silicon carbide", "design": {"semiconductor": "3C-SiC", "face": "(001)", "contact": "YC2"}, "name": "YC₂ on 3C-SiC(001)", "semiconductor": "3C-SiC", "semiconductor_face": "(001)", "contact": "YC2", "contact_structure": "relaxed from COD 1532420", "contact_space_group": "I4/mmm", "spin": "none, so any magnetic order is left out", "terminating_element": null, "segregated_element": null, "method": "Periodic cells of alternating semiconductor and contact, each with two interfaces and its own orientation of the contact, which takes the strain. The learned potential PET-MAD chose each cell's endings and arrangement. Our DFT code then relaxed all but the semiconductor's middle in r²SCAN (PAW, 480 eV). A barrier joins r²SCAN's Fermi level to the bulk's HSE06 band edges through the electrostatic potential in that middle, with spin–orbit coupling in the valence edge. It and the interface energy are means of the cell's two interfaces. The interface energy is against the bulk semiconductor and the strained contact, whose strain energy is the learned potential's, at the chemical potentials given, which are in the middle of any range that is left free, and against the pure element for any added atoms. That with no reservoir has each cell at the potentials that favour it least, of those that the two crystals allow. A relaxation has settled once its forces are under 0.12 eV/Å and the next step promises under 0.03 eV, or once they are under 0.35 eV/Å and two steps have gained under 0.03 eV.", "check_against_measurements": {"summary": "This method failed its comparison with measurements on such contacts. Against 8 published barriers of cleanly laid or reacted contacts on bare 6H-SiC, it was 0.39 eV off (root mean square), and 0.18 eV too high on average. Seven more, on oxygen-covered 3C-SiC, were 0.71 eV too low. Over all 15, the difference between two contacts was 0.51 eV off, which is worse than the 0.41 eV of predicting none, and had the right sign in only 12 of 23 pairs that differ by 0.2 eV or more. Most compounds, and interface energies, are unchecked. The calculated gaps are 0.11 to 0.14 eV under the measured ones in Hara's thesis (Kyoto University). So these values are this method's, and aren't known to be a real contact's.", "properties": {}}, "notes": ["every interface is clean and at 0 K; the search lets the outer 3 to 4 Å of each crystal mix, which for a reactive metal can take up most or all of the contact, as that may be only 11 Å thick", "the search is short and can miss the lowest arrangement, and the barriers have no image lowering or band bending", "the k-mesh is shifted to leave out the zone's centre, so states at a band's very edge aren't sampled; a negative barrier means that the Fermi level lies in the band, and its size is rough", "VASP supplied the band edges' small steps from the k-mesh to the true extrema, and the spin–orbit shift"], "electron_barrier_eV": 0.55, "hole_barrier_eV": 1.67, "hse06_band_gap_eV": 2.22, "interface_energy_J_per_m2": 1.1, "interface_energy_with_no_reservoir_J_per_m2": 1.81, "values_are": "means over the cells", "cells_without_a_result": 0, "barrier_standard_error_eV": 0.16, "barrier_standard_error_is": "from the 0.27 eV by which such a contact's cells usually scatter", "chemical_potentials_against_the_elements_eV": {"Si": -0.38, "C": -0.34, "Y": -0.67}, "cells": [{"contact_face": "(101)", "contact_strains_percent": [2.4, -6.7], "area_angstrom2": 75.8, "formula": "C120Si80Y30", "electron_barrier_eV": 0.65, "hole_barrier_eV": 1.57, "interface_energy_J_per_m2": 1.1, "rough_electron_barriers_at_the_semiconductors_upper_and_lower_faces_from_the_field_in_its_middle_eV": [0.86, 0.45], "k_mesh": [4, 2, 1], "largest_force_eV_per_angstrom": 0.07, "relaxation_settled": true, "thickest_mixed_layer_angstrom": 0.0, "contact_atoms": 78, "contact_atoms_over_3.6_angstrom_from_the_semiconductors": 65, "structure_from_the_learned_potential": {"lattice_angstrom": [[3.079, 6.157, 0.0], [-9.236, 6.157, 0.0], [4.288, -0.876, 36.999]], "species": ["Y", "Y", "Y", "Y", "Y", "Y", "C", "C", "C", "C", "C", "C", "C", "C", "C", "C", "C", "C", "Y", "Y", "Y", "Y", "Y", "Y", "Si", "Si", "Si", "Si", "Si", "Si", "Si", "Si", "C", "C", "C", "C", "C", "C", "C", "C", "Si", "Si", "Si", "Si", "Si", "Si", "Si", "Si", "C", "C", "C", "C", "C", "C", "C", "C", "Si", "Si", "Si", "Si", "Si", "Si", "Si", "Si", "C", "C", "C", "C", "C", "C", "C", "C", "Si", "Si", "Si", "Si", "Si", "Si", "Si", "Si", "C", "C", "C", "C", "C", "C", "C", "C", "Si", "Si", "Si", "Si", "Si", "Si", "Si", "Si", "C", "C", "C", "C", "C", "C", "C", "C", "Si", "Si", "Si", "Si", "Si", "Si", "Si", "Si", "C", "C", "C", "C", "C", "C", "C", "C", "Si", "Si", "Si", "Si", "Si", "Si", "Si", "Si", "C", "C", "C", "C", "C", "C", "C", "C", "Si", "Si", "Si", "Si", "Si", "Si", "Si", "Si", "C", "C", "C", "C", "C", "C", "C", "C", "Si", "Si", "Si", "Si", "Si", "Si", "Si", "Si", "C", "C", "C", "C", "C", "C", "C", "C", "Si", "Si", "Si", "Si", "Si", "Si", "Si", "Si", "Y", "Y", "Y", "Y", "Y", "Y", "C", "C", "C", "C", "C", "C", "C", "C", "C", "C", "C", "C", "Y", "Y", "Y", "Y", "Y", "Y", "C", "C", "C", "C", "C", "C", "C", "C", "C", "C", "C", "C", "Y", "Y", "Y", "Y", "Y", "Y", "C", "C", "C", "C", "C", "C", "C", "C", "C", "C", "C", "C"], "cartesian_positions_angstrom": [[1.996, 5.183, -15.772], [-0.577, 8.259, -15.765], [-4.665, 8.236, -15.744], [-6.179, 5.149, -15.749], [0.545, 2.058, -15.738], [-2.07, 5.155, -15.737], [-1.741, 1.262, -14.582], [-5.328, 10.491, -14.571], [-2.744, 7.397, -14.532], [-0.121, 4.302, -14.528], [-4.252, 4.295, -14.492], [-6.754, 7.301, -14.438], [-0.731, 0.786, -13.902], [-4.323, 10.03, -13.881], [-1.723, 6.943, -13.861], [0.89, 3.832, -13.838], [-3.253, 3.831, -13.794], [-5.769, 6.836, -13.718], [-1.286, 3.001, -12.747], [-8.171, 6.1, -12.716], [0.161, 6.121, -12.714], [-2.494, 9.214, -12.702], [-6.435, 9.148, -12.672], [-3.753, 6.05, -12.571], [1.362, 4.645, -10.37], [-1.322, 4.695, -10.366], [-4.841, 7.785, -10.359], [-7.448, 7.748, -10.34], [-1.313, 7.668, -10.338], [-4.363, 10.704, -10.326], [-1.829, 1.484, -10.312], [-4.918, 4.585, -10.307], [-1.54, 3.092, -9.32], [-4.626, 6.179, -9.309], [-7.686, 6.162, -9.306], [1.538, 3.111, -9.252], [-1.541, 9.216, -9.244], [1.534, 6.143, -9.224], [-1.533, 6.162, -9.222], [-4.615, 9.236, -9.192], [-9.223, 6.162, -8.197], [-0.009, 3.071, -8.19], [-3.09, 6.16, -8.192], [-3.074, 3.098, -8.19], [-6.158, 6.167, -8.179], [-6.164, 9.268, -8.147], [-3.071, 9.209, -8.143], [0.002, 6.154, -8.126], [0.002, 1.538, -7.098], [-3.083, 4.627, -7.094], [-6.151, 4.621, -7.089], [-6.163, 7.706, -7.085], [0.008, 7.715, -7.083], [-0.008, 4.602, -7.076], [-6.153, 10.8, -7.075], [-3.081, 7.678, -7.071], [-1.534, 1.543, -5.992], [-7.7, 7.699, -5.992], [-4.616, 4.621, -5.992], [-1.546, 4.617, -5.99], [-4.613, 10.782, -5.989], [1.539, 4.621, -5.988], [-4.622, 7.695, -5.987], [-1.536, 7.696, -5.987], [1.538, 6.161, -4.902], [-1.54, 3.079, -4.901], [-4.618, 9.239, -4.904], [-7.696, 6.162, -4.9], [-7.696, 9.237, -4.902], [-1.538, 6.156, -4.901], [-4.619, 3.081, -4.903], [-4.619, 6.157, -4.899], [-6.157, 9.236, -3.81], [0.0, 0.0, -3.81], [-3.079, 6.157, -3.81], [-3.079, 9.236, -3.81], [-6.157, 6.157, -3.81], [0.0, 3.079, -3.81], [0.0, 6.157, -3.81], [-3.079, 3.079, -3.81], [-6.157, 10.775, -2.721], [0.0, 1.539, -2.721], [-3.079, 7.696, -2.721], [-6.157, 4.618, -2.721], [-6.157, 7.696, -2.721], [0.0, 4.618, -2.721], [0.0, 7.696, -2.721], [-3.079, 4.618, -2.721], [-4.618, 7.696, -1.633], [-4.618, 10.775, -1.633], [-1.539, 4.618, -1.633], [-1.539, 7.696, -1.633], [-4.618, 4.618, -1.633], [-7.696, 7.696, -1.633], [1.539, 4.618, -1.633], [-1.539, 1.539, -1.633], [-4.618, 9.236, -0.544], [-7.696, 6.157, -0.544], [-1.539, 6.157, -0.544], [-4.618, 3.079, -0.544], [-4.618, 6.157, -0.544], [1.539, 3.079, -0.544], [1.539, 6.157, -0.544], [-1.539, 3.079, -0.544], [-3.079, 6.157, 0.544], [-3.079, 9.236, 0.544], [0.0, 3.079, 0.544], [0.0, 6.157, 0.544], [-3.079, 3.079, 0.544], [-6.157, 6.157, 0.544], [-6.157, 9.236, 0.544], [0.0, 0.0, 0.544], [-3.079, 7.696, 1.633], [-6.157, 4.618, 1.633], [0.0, 4.618, 1.633], [0.0, 7.696, 1.633], [-3.079, 4.618, 1.633], [-6.157, 7.696, 1.633], [-6.157, 10.775, 1.633], [0.0, 1.539, 1.633], [-1.539, 4.618, 2.721], [-1.539, 7.696, 2.721], [-7.696, 7.696, 2.721], [1.539, 4.618, 2.721], [-1.539, 1.539, 2.721], [-4.618, 4.618, 2.721], [-4.618, 7.696, 2.721], [-4.618, 10.775, 2.721], [-1.539, 6.157, 3.81], [-4.618, 3.079, 3.81], [1.539, 3.079, 3.81], [1.539, 6.157, 3.81], [-1.539, 3.079, 3.81], [-4.618, 6.157, 3.81], [-4.618, 9.236, 3.81], [-7.696, 6.157, 3.81], [0.001, 3.078, 4.902], [0.0, 6.149, 4.902], [-6.157, 6.151, 4.9], [-6.158, 9.239, 4.904], [-9.235, 6.151, 4.902], [-3.078, 3.083, 4.899], [-3.078, 6.149, 4.9], [-3.079, 9.242, 4.9], [-3.08, 7.696, 5.97], [0.004, 7.697, 5.973], [-6.161, 7.692, 5.98], [-0.0, 1.535, 5.985], [-0.001, 4.61, 6.006], [-3.079, 4.614, 6.004], [-6.155, 4.621, 6.008], [-6.156, 10.776, 6.011], [-1.539, 7.699, 7.048], [-4.615, 7.692, 7.053], [-1.545, 1.535, 7.068], [-7.697, 7.686, 7.07], [-1.542, 4.61, 7.107], [1.536, 4.616, 7.108], [-4.613, 10.775, 7.109], [-4.613, 4.617, 7.113], [-1.535, 6.167, 8.134], [-4.612, 9.221, 8.156], [-1.543, 9.224, 8.162], [-4.608, 6.172, 8.169], [-7.693, 9.222, 8.172], [1.528, 6.162, 8.178], [-1.544, 3.064, 8.181], [-7.697, 6.158, 8.198], [-6.143, 9.006, 9.242], [-3.047, 6.411, 9.245], [0.006, 2.861, 9.262], [-3.082, 8.983, 9.266], [-0.035, 6.39, 9.269], [-6.134, 6.378, 9.276], [-3.096, 2.824, 9.282], [-0.02, 0.222, 9.286], [-4.194, 10.836, 11.592], [1.068, 4.649, 11.611], [-1.556, 7.736, 11.634], [-3.1, 4.684, 11.755], [-0.54, 1.606, 11.803], [-5.652, 7.736, 11.816], [-5.346, 3.848, 12.777], [-1.18, 3.867, 12.826], [0.326, 6.891, 12.823], [-7.869, 6.889, 12.842], [-6.33, 9.995, 12.854], [-3.741, 6.911, 12.882], [-4.346, 3.391, 13.491], [-0.165, 3.409, 13.521], [-6.862, 6.418, 13.541], [1.318, 6.427, 13.535], [-5.322, 9.552, 13.556], [-2.722, 6.455, 13.557], [-3.4, 8.679, 14.742], [-2.402, 2.532, 14.735], [-5.969, 11.75, 14.748], [-7.52, 8.669, 14.753], [-0.817, 5.575, 14.752], [-4.939, 5.59, 14.77], [-1.483, 7.81, 16.067], [-4.062, 10.887, 16.082], [-0.474, 1.65, 16.068], [-3.012, 4.707, 16.082], [-5.586, 7.796, 16.087], [1.091, 4.712, 16.093], [-0.468, 7.353, 16.71], [-6.117, 4.278, 16.716], [0.542, 1.203, 16.721], [-1.994, 4.26, 16.73], [-4.562, 7.346, 16.722], [2.107, 4.26, 16.736], [-5.207, 9.553, 18.005], [1.436, 6.484, 17.997], [-4.205, 3.405, 17.995], [-6.766, 6.484, 18.002], [-0.076, 3.392, 18.019], [-2.636, 6.472, 17.995], [-3.284, 8.687, 19.275], [-5.883, 11.777, 19.275], [-2.297, 2.536, 19.273], [-4.827, 5.612, 19.274], [-7.373, 8.675, 19.309], [-0.715, 5.605, 19.29], [-2.28, 8.225, 19.933], [-4.863, 11.324, 19.912], [-1.277, 2.092, 19.919], [-3.805, 5.168, 19.919], [-6.345, 8.228, 19.942], [0.297, 5.151, 19.944]]}, "structure_relaxed_in_r2scan": {"lattice_angstrom": [[3.079, 6.157, 0.0], [-9.236, 6.157, 0.0], [4.234, -0.88, 36.961]], "species": ["Y", "Y", "Y", "Y", "Y", "Y", "C", "C", "C", "C", "C", "C", "C", "C", "C", "C", "C", "C", "Y", "Y", "Y", "Y", "Y", "Y", "Si", "Si", "Si", "Si", "Si", "Si", "Si", "Si", "C", "C", "C", "C", "C", "C", "C", "C", "Si", "Si", "Si", "Si", "Si", "Si", "Si", "Si", "C", "C", "C", "C", "C", "C", "C", "C", "Si", "Si", "Si", "Si", "Si", "Si", "Si", "Si", "C", "C", "C", "C", "C", "C", "C", "C", "Si", "Si", "Si", "Si", "Si", "Si", "Si", "Si", "C", "C", "C", "C", "C", "C", "C", "C", "Si", "Si", "Si", "Si", "Si", "Si", "Si", "Si", "C", "C", "C", "C", "C", "C", "C", "C", "Si", "Si", "Si", "Si", "Si", "Si", "Si", "Si", "C", "C", "C", "C", "C", "C", "C", "C", "Si", "Si", "Si", "Si", "Si", "Si", "Si", "Si", "C", "C", "C", "C", "C", "C", "C", "C", "Si", "Si", "Si", "Si", "Si", "Si", "Si", "Si", "C", "C", "C", "C", "C", "C", "C", "C", "Si", "Si", "Si", "Si", "Si", "Si", "Si", "Si", "C", "C", "C", "C", "C", "C", "C", "C", "Si", "Si", "Si", "Si", "Si", "Si", "Si", "Si", "Y", "Y", "Y", "Y", "Y", "Y", "C", "C", "C", "C", "C", "C", "C", "C", "C", "C", "C", "C", "Y", "Y", "Y", "Y", "Y", "Y", "C", "C", "C", "C", "C", "C", "C", "C", "C", "C", "C", "C", "Y", "Y", "Y", "Y", "Y", "Y", "C", "C", "C", "C", "C", "C", "C", "C", "C", "C", "C", "C"], "cartesian_positions_angstrom": [[2.037, 5.191, -15.773], [-0.53, 8.261, -15.765], [-4.613, 8.229, -15.753], [-6.148, 5.157, -15.77], [0.578, 2.062, -15.769], [-2.037, 5.153, -15.759], [-1.712, 1.23, -14.588], [-5.306, 10.469, -14.589], [-2.696, 7.381, -14.556], [-0.07, 4.283, -14.541], [-4.249, 4.311, -14.507], [-6.721, 7.338, -14.464], [-0.686, 0.775, -13.91], [-4.291, 10.012, -13.902], [-1.675, 6.927, -13.874], [0.914, 3.83, -13.806], [-3.218, 3.833, -13.855], [-5.735, 6.872, -13.736], [-1.31, 2.987, -12.795], [-8.114, 6.105, -12.751], [0.171, 6.112, -12.667], [-2.467, 9.205, -12.718], [-6.406, 9.173, -12.618], [-3.742, 6.056, -12.604], [1.366, 4.633, -10.347], [-1.323, 4.666, -10.356], [-4.824, 7.772, -10.35], [-7.476, 7.729, -10.328], [-1.344, 7.667, -10.333], [-4.407, 10.704, -10.326], [-1.807, 1.502, -10.32], [-4.916, 4.588, -10.322], [-1.546, 3.087, -9.291], [-4.635, 6.171, -9.303], [-7.691, 6.156, -9.287], [1.536, 3.092, -9.241], [-1.551, 9.222, -9.24], [1.53, 6.151, -9.23], [-1.538, 6.152, -9.23], [-4.621, 9.228, -9.188], [-9.233, 6.162, -8.191], [-0.012, 3.062, -8.178], [-3.093, 6.152, -8.194], [-3.083, 3.102, -8.18], [-6.162, 6.162, -8.168], [-6.165, 9.261, -8.143], [-3.077, 9.205, -8.142], [-0.003, 6.153, -8.134], [-0.001, 1.534, -7.085], [-3.087, 4.626, -7.085], [-6.154, 4.616, -7.082], [-6.164, 7.701, -7.078], [0.001, 7.711, -7.08], [-0.007, 4.603, -7.076], [-6.158, 10.795, -7.073], [-3.084, 7.673, -7.072], [-1.54, 1.541, -5.99], [-7.701, 7.696, -5.988], [-4.619, 4.619, -5.988], [-1.545, 4.617, -5.989], [-4.617, 10.78, -5.987], [1.536, 4.619, -5.986], [-4.622, 7.692, -5.985], [-1.54, 7.694, -5.987], [1.536, 6.159, -4.901], [-1.541, 3.078, -4.901], [-4.618, 9.236, -4.903], [-7.696, 6.159, -4.899], [-7.696, 9.236, -4.901], [-1.537, 6.155, -4.901], [-4.62, 3.079, -4.902], [-4.62, 6.156, -4.898], [-6.157, 9.236, -3.81], [0.0, 0.0, -3.81], [-3.079, 6.157, -3.81], [-3.079, 9.236, -3.81], [-6.157, 6.157, -3.81], [0.0, 3.079, -3.81], [0.0, 6.157, -3.81], [-3.079, 3.079, -3.81], [-6.157, 10.775, -2.721], [0.0, 1.539, -2.721], [-3.079, 7.696, -2.721], [-6.157, 4.618, -2.721], [-6.157, 7.696, -2.721], [0.0, 4.618, -2.721], [0.0, 7.696, -2.721], [-3.079, 4.618, -2.721], [-4.618, 7.696, -1.633], [-4.618, 10.775, -1.633], [-1.539, 4.618, -1.633], [-1.539, 7.696, -1.633], [-4.618, 4.618, -1.633], [-7.696, 7.696, -1.633], [1.539, 4.618, -1.633], [-1.539, 1.539, -1.633], [-4.618, 9.236, -0.544], [-7.696, 6.157, -0.544], [-1.539, 6.157, -0.544], [-4.618, 3.079, -0.544], [-4.618, 6.157, -0.544], [1.539, 3.079, -0.544], [1.539, 6.157, -0.544], [-1.539, 3.079, -0.544], [-3.079, 6.157, 0.544], [-3.079, 9.236, 0.544], [0.0, 3.079, 0.544], [0.0, 6.157, 0.544], [-3.079, 3.079, 0.544], [-6.157, 6.157, 0.544], [-6.157, 9.236, 0.544], [0.0, 0.0, 0.544], [-3.079, 7.696, 1.633], [-6.157, 4.618, 1.633], [0.0, 4.618, 1.633], [0.0, 7.696, 1.633], [-3.079, 4.618, 1.633], [-6.157, 7.696, 1.633], [-6.157, 10.775, 1.633], [0.0, 1.539, 1.633], [-1.539, 4.618, 2.721], [-1.539, 7.696, 2.721], [-7.696, 7.696, 2.721], [1.539, 4.618, 2.721], [-1.539, 1.539, 2.721], [-4.618, 4.618, 2.721], [-4.618, 7.696, 2.721], [-4.618, 10.775, 2.721], [-1.539, 6.157, 3.81], [-4.618, 3.079, 3.81], [1.539, 3.079, 3.81], [1.539, 6.157, 3.81], [-1.539, 3.079, 3.81], [-4.618, 6.157, 3.81], [-4.618, 9.236, 3.81], [-7.696, 6.157, 3.81], [0.0, 3.084, 4.901], [0.0, 6.151, 4.903], [-6.158, 6.152, 4.9], [-6.158, 9.241, 4.902], [-9.235, 6.154, 4.902], [-3.078, 3.086, 4.9], [-3.078, 6.151, 4.9], [-3.079, 9.244, 4.902], [-3.081, 7.697, 5.967], [0.004, 7.701, 5.971], [-6.161, 7.692, 5.976], [0.002, 1.542, 5.98], [-0.002, 4.613, 6.004], [-3.08, 4.617, 6.004], [-6.155, 4.625, 6.007], [-6.157, 10.778, 6.004], [-1.54, 7.7, 7.045], [-4.617, 7.694, 7.049], [-1.54, 1.544, 7.061], [-7.696, 7.695, 7.065], [-1.544, 4.614, 7.106], [1.538, 4.62, 7.1], [-4.617, 10.777, 7.104], [-4.614, 4.622, 7.114], [-1.54, 6.175, 8.132], [-4.616, 9.22, 8.141], [-1.542, 9.221, 8.155], [-4.615, 6.182, 8.179], [-7.684, 9.228, 8.172], [1.531, 6.172, 8.158], [-1.538, 3.062, 8.188], [-7.707, 6.167, 8.191], [-6.128, 9.05, 9.259], [-3.047, 6.372, 9.26], [0.02, 2.901, 9.269], [-3.087, 9.03, 9.259], [-0.026, 6.342, 9.257], [-6.152, 6.342, 9.275], [-3.099, 2.868, 9.278], [-0.032, 0.187, 9.281], [-4.165, 10.81, 11.582], [1.087, 4.645, 11.619], [-1.535, 7.725, 11.572], [-3.066, 4.663, 11.763], [-0.504, 1.609, 11.777], [-5.634, 7.709, 11.785], [-5.329, 3.821, 12.765], [-1.181, 3.85, 12.864], [0.342, 6.907, 12.813], [-7.866, 6.895, 12.841], [-6.32, 9.986, 12.868], [-3.733, 6.906, 12.874], [-4.343, 3.366, 13.496], [-0.144, 3.401, 13.532], [-6.853, 6.412, 13.528], [1.317, 6.42, 13.526], [-5.314, 9.53, 13.561], [-2.714, 6.447, 13.554], [-3.386, 8.66, 14.726], [-2.388, 2.527, 14.747], [-5.953, 11.754, 14.74], [-7.513, 8.656, 14.748], [-0.822, 5.57, 14.735], [-4.942, 5.586, 14.76], [-1.481, 7.809, 16.053], [-4.058, 10.874, 16.058], [-0.476, 1.647, 16.046], [-3.023, 4.702, 16.065], [-5.583, 7.789, 16.064], [1.086, 4.721, 16.08], [-0.471, 7.342, 16.7], [-6.115, 4.263, 16.7], [0.542, 1.191, 16.7], [-1.996, 4.262, 16.711], [-4.556, 7.337, 16.703], [2.108, 4.255, 16.71], [-5.214, 9.539, 17.977], [1.435, 6.482, 17.979], [-4.201, 3.396, 17.987], [-6.776, 6.476, 17.973], [-0.085, 3.381, 17.984], [-2.64, 6.461, 17.975], [-3.3, 8.682, 19.251], [-5.894, 11.774, 19.236], [-2.301, 2.532, 19.246], [-4.85, 5.605, 19.237], [-7.39, 8.667, 19.262], [-0.731, 5.592, 19.26], [-2.286, 8.211, 19.896], [-4.876, 11.31, 19.876], [-1.279, 2.079, 19.896], [-3.824, 5.162, 19.888], [-6.364, 8.215, 19.906], [0.285, 5.127, 19.91]]}}, {"contact_face": "(101)", "contact_strains_percent": [6.8, -6.0], "area_angstrom2": 66.3, "formula": "C103Si70Y25", "electron_barrier_eV": 0.56, "hole_barrier_eV": 1.66, "interface_energy_J_per_m2": 1.08, "rough_electron_barriers_at_the_semiconductors_upper_and_lower_faces_from_the_field_in_its_middle_eV": [0.37, 0.75], "k_mesh": [4, 4, 1], "largest_force_eV_per_angstrom": 0.11, "relaxation_settled": true, "thickest_mixed_layer_angstrom": 0.0, "contact_atoms": 65, "contact_atoms_over_3.6_angstrom_from_the_semiconductors": 53, "structure_from_the_learned_potential": {"lattice_angstrom": [[3.079, 6.157, 0.0], [-9.236, 3.079, 0.0], [-0.46, -1.241, 36.66]], "species": ["Y", "Y", "Y", "Y", "Y", "C", "C", "C", "C", "C", "C", "C", "C", "C", "C", "Y", "Y", "Y", "Y", "Y", "Si", "Si", "Si", "Si", "Si", "Si", "Si", "C", "C", "C", "C", "C", "C", "C", "Si", "Si", "Si", "Si", "Si", "Si", "Si", "C", "C", "C", "C", "C", "C", "C", "Si", "Si", "Si", "Si", "Si", "Si", "Si", "C", "C", "C", "C", "C", "C", "C", "Si", "Si", "Si", "Si", "Si", "Si", "Si", "C", "C", "C", "C", "C", "C", "C", "Si", "Si", "Si", "Si", "Si", "Si", "Si", "C", "C", "C", "C", "C", "C", "C", "Si", "Si", "Si", "Si", "Si", "Si", "Si", "C", "C", "C", "C", "C", "C", "C", "Si", "Si", "Si", "Si", "Si", "Si", "Si", "C", "C", "C", "C", "C", "C", "C", "Si", "Si", "Si", "Si", "Si", "Si", "Si", "C", "C", "C", "C", "C", "C", "C", "Si", "Si", "Si", "Si", "Si", "Si", "Si", "C", "C", "C", "C", "C", "C", "C", "Si", "Si", "Si", "Si", "Si", "Si", "Si", "Y", "Y", "Y", "Y", "Y", "C", "C", "C", "C", "C", "C", "C", "C", "C", "C", "Y", "Y", "Y", "Y", "Y", "C", "C", "C", "C", "C", "C", "C", "C", "C", "C", "Y", "Y", "Y", "Y", "Y", "C", "C", "C", "C", "C", "C", "C", "C", "C", "C"], "cartesian_positions_angstrom": [[-1.066, 0.656, -15.794], [-4.142, 3.116, -15.782], [-4.145, 7.402, -15.777], [-7.207, 5.544, -15.752], [-1.055, 4.911, -15.751], [-1.902, 6.884, -14.625], [-8.038, 3.249, -14.599], [1.169, 4.39, -14.571], [-1.883, 2.637, -14.552], [-4.973, 5.047, -14.54], [-2.323, 7.939, -13.976], [0.744, 5.463, -13.958], [-8.472, 4.267, -13.896], [-5.408, 6.096, -13.885], [-2.318, 3.655, -13.848], [-3.142, 1.252, -12.917], [-6.236, 8.087, -12.898], [-6.182, 3.668, -12.776], [-3.146, 5.631, -12.746], [-0.03, 3.082, -12.654], [-1.644, 4.652, -10.383], [-4.832, 7.713, -10.377], [-1.717, 1.539, -10.379], [-4.631, 4.61, -10.364], [-7.585, 4.625, -10.359], [1.702, 4.603, -10.35], [-4.412, 1.535, -10.345], [-1.546, 3.1, -9.284], [-4.626, 6.173, -9.268], [-7.702, 3.088, -9.261], [1.535, 6.159, -9.26], [-4.613, 3.073, -9.251], [-1.537, 6.158, -9.25], [-7.687, 6.146, -9.248], [-0.004, 3.084, -8.187], [-3.085, 6.173, -8.18], [-0.005, 0.017, -8.171], [-6.157, 3.072, -8.177], [-3.075, 3.089, -8.166], [0.003, 6.149, -8.166], [-6.151, 6.157, -8.158], [-3.081, 4.631, -7.087], [-0.004, 1.552, -7.086], [-3.075, 1.541, -7.084], [-0.001, 4.613, -7.083], [-6.156, 4.613, -7.083], [-6.158, 7.706, -7.082], [-3.081, 7.7, -7.08], [-1.541, 4.621, -5.992], [-1.538, 7.698, -5.992], [-7.697, 4.621, -5.992], [-4.617, 4.618, -5.99], [1.538, 4.619, -5.99], [-4.619, 7.7, -5.989], [-1.539, 1.543, -5.99], [-1.541, 3.082, -4.901], [-1.539, 6.159, -4.902], [-7.696, 6.159, -4.901], [1.539, 6.159, -4.901], [-4.617, 3.08, -4.901], [-4.619, 6.159, -4.901], [-7.698, 3.082, -4.901], [0.0, 0.0, -3.81], [0.0, 3.079, -3.81], [-6.157, 3.079, -3.81], [-6.157, 6.157, -3.81], [0.0, 6.157, -3.81], [-3.079, 3.079, -3.81], [-3.079, 6.157, -3.81], [0.0, 1.539, -2.721], [0.0, 4.618, -2.721], [-6.157, 4.618, -2.721], [-6.157, 7.696, -2.721], [-3.079, 1.539, -2.721], [-3.079, 4.618, -2.721], [-3.079, 7.696, -2.721], [-4.618, 7.696, -1.633], [-7.696, 4.618, -1.633], [-4.618, 1.539, -1.633], [-4.618, 4.618, -1.633], [1.539, 4.618, -1.633], [-1.539, 1.539, -1.633], [-1.539, 4.618, -1.633], [-7.696, 3.079, -0.544], [-7.696, 6.157, -0.544], [-4.618, 3.079, -0.544], [-4.618, 6.157, -0.544], [1.539, 6.157, -0.544], [-1.539, 3.079, -0.544], [-1.539, 6.157, -0.544], [-3.079, 6.157, 0.544], [-6.157, 3.079, 0.544], [0.0, 6.157, 0.544], [-3.079, 3.079, 0.544], [-6.157, 6.157, 0.544], [0.0, 0.0, 0.544], [0.0, 3.079, 0.544], [-3.079, 7.696, 1.633], [-6.157, 4.618, 1.633], [-3.079, 1.539, 1.633], [-3.079, 4.618, 1.633], [-6.157, 7.696, 1.633], [0.0, 1.539, 1.633], [0.0, 4.618, 1.633], [-1.539, 4.618, 2.721], [-4.618, 1.539, 2.721], [1.539, 4.618, 2.721], [-1.539, 1.539, 2.721], [-4.618, 4.618, 2.721], [-4.618, 7.696, 2.721], [-7.696, 4.618, 2.721], [-1.539, 6.157, 3.81], [-4.618, 3.079, 3.81], [1.539, 6.157, 3.81], [-1.539, 3.079, 3.81], [-4.618, 6.157, 3.81], [-7.696, 3.079, 3.81], [1.539, 3.079, 3.81], [-0.002, 3.077, 4.898], [-0.0, 6.157, 4.901], [-6.156, 6.155, 4.894], [0.0, 0.002, 4.895], [-3.078, 3.072, 4.898], [-3.076, 6.16, 4.897], [-6.157, 3.07, 4.897], [-6.175, 4.607, 5.978], [-3.07, 4.617, 5.976], [-6.132, 7.701, 5.982], [0.002, 4.616, 5.994], [-0.016, 1.539, 5.995], [-3.083, 1.534, 6.007], [-3.073, 7.693, 6.007], [-4.622, 4.619, 7.03], [1.567, 4.606, 7.046], [-7.714, 4.606, 7.076], [-1.543, 4.615, 7.083], [-1.547, 1.55, 7.097], [-1.539, 7.679, 7.108], [-4.608, 7.705, 7.101], [-4.622, 3.084, 8.125], [-7.681, 6.145, 8.122], [-4.62, 6.151, 8.126], [1.563, 6.146, 8.139], [-1.563, 3.087, 8.207], [-1.534, 6.138, 8.226], [-7.715, 3.087, 8.236], [0.041, 3.314, 9.206], [-6.149, 5.98, 9.228], [-6.1, 3.34, 9.239], [0.073, 5.874, 9.246], [-3.134, 5.902, 9.254], [-3.154, 3.295, 9.282], [3.015, 6.135, 9.303], [-1.401, 2.196, 11.49], [-1.478, 6.85, 11.527], [1.6, 4.247, 11.561], [-4.544, 4.782, 11.587], [-7.61, 2.906, 11.665], [-2.178, 4.258, 12.599], [0.826, 1.818, 12.702], [-5.342, 6.732, 12.723], [0.806, 6.148, 12.718], [-5.36, 2.482, 12.778], [-2.606, 5.292, 13.267], [0.398, 2.863, 13.357], [-2.704, 1.036, 13.369], [-5.783, 7.766, 13.395], [-5.794, 3.522, 13.442], [-0.427, 4.838, 14.56], [-3.51, 2.997, 14.556], [-3.499, 7.247, 14.568], [-6.608, 5.474, 14.59], [-0.44, 0.519, 14.583], [-1.277, 2.479, 15.856], [1.782, 4.337, 15.889], [-4.343, 4.946, 15.86], [-1.286, 6.79, 15.86], [-7.432, 3.066, 15.862], [-1.672, 3.546, 16.462], [1.389, 5.409, 16.485], [-4.758, 5.996, 16.482], [-4.751, 1.701, 16.468], [-7.826, 4.139, 16.458], [-5.596, 7.948, 17.727], [-5.598, 3.657, 17.724], [-2.523, 1.204, 17.725], [0.56, 3.025, 17.727], [-2.51, 5.491, 17.73], [-0.271, 0.674, 18.974], [-6.45, 5.611, 18.989], [-3.358, 3.155, 18.982], [-0.285, 4.988, 18.985], [-3.356, 7.449, 18.976], [-0.671, 1.739, 19.577], [-6.847, 6.677, 19.595], [-3.766, 4.216, 19.586], [-0.672, 6.062, 19.582], [-6.825, 2.362, 19.576]]}, "structure_relaxed_in_r2scan": {"lattice_angstrom": [[3.079, 6.157, 0.0], [-9.236, 3.079, 0.0], [-0.617, -1.292, 36.677]], "species": ["Y", "Y", "Y", "Y", "Y", "C", "C", "C", "C", "C", "C", "C", "C", "C", "C", "Y", "Y", "Y", "Y", "Y", "Si", "Si", "Si", "Si", "Si", "Si", "Si", "C", "C", "C", "C", "C", "C", "C", "Si", "Si", "Si", "Si", "Si", "Si", "Si", "C", "C", "C", "C", "C", "C", "C", "Si", "Si", "Si", "Si", "Si", "Si", "Si", "C", "C", "C", "C", "C", "C", "C", "Si", "Si", "Si", "Si", "Si", "Si", "Si", "C", "C", "C", "C", "C", "C", "C", "Si", "Si", "Si", "Si", "Si", "Si", "Si", "C", "C", "C", "C", "C", "C", "C", "Si", "Si", "Si", "Si", "Si", "Si", "Si", "C", "C", "C", "C", "C", "C", "C", "Si", "Si", "Si", "Si", "Si", "Si", "Si", "C", "C", "C", "C", "C", "C", "C", "Si", "Si", "Si", "Si", "Si", "Si", "Si", "C", "C", "C", "C", "C", "C", "C", "Si", "Si", "Si", "Si", "Si", "Si", "Si", "C", "C", "C", "C", "C", "C", "C", "Si", "Si", "Si", "Si", "Si", "Si", "Si", "Y", "Y", "Y", "Y", "Y", "C", "C", "C", "C", "C", "C", "C", "C", "C", "C", "Y", "Y", "Y", "Y", "Y", "C", "C", "C", "C", "C", "C", "C", "C", "C", "C", "Y", "Y", "Y", "Y", "Y", "C", "C", "C", "C", "C", "C", "C", "C", "C", "C"], "cartesian_positions_angstrom": [[-1.016, 0.637, -15.791], [-4.082, 3.092, -15.769], [-4.087, 7.373, -15.765], [-7.137, 5.527, -15.736], [-0.998, 4.885, -15.728], [-1.855, 6.855, -14.601], [-7.991, 3.198, -14.571], [1.186, 4.342, -14.543], [-1.836, 2.574, -14.535], [-4.931, 4.97, -14.536], [-2.292, 7.895, -13.948], [0.776, 5.437, -13.962], [-8.435, 4.212, -13.886], [-5.375, 6.047, -13.929], [-2.291, 3.597, -13.855], [-3.108, 1.2, -12.873], [-6.211, 7.966, -12.899], [-6.16, 3.631, -12.736], [-3.134, 5.537, -12.77], [-0.02, 3.028, -12.646], [-1.718, 4.635, -10.362], [-4.73, 7.7, -10.367], [-1.415, 1.549, -10.371], [-4.433, 4.606, -10.36], [-7.854, 4.629, -10.366], [1.696, 4.581, -10.361], [-4.566, 1.522, -10.367], [-1.538, 3.089, -9.25], [-4.616, 6.154, -9.258], [-7.708, 3.08, -9.254], [1.553, 6.144, -9.275], [-4.617, 3.063, -9.265], [-1.544, 6.164, -9.242], [-7.696, 6.153, -9.235], [-0.002, 3.095, -8.164], [-3.084, 6.173, -8.164], [-0.001, -0.006, -8.159], [-6.162, 3.082, -8.184], [-3.075, 3.069, -8.165], [0.009, 6.152, -8.184], [-6.151, 6.142, -8.166], [-3.079, 4.621, -7.085], [-0.006, 1.541, -7.079], [-3.074, 1.531, -7.082], [-0.001, 4.626, -7.074], [-6.153, 4.609, -7.078], [-6.158, 7.688, -7.074], [-3.078, 7.708, -7.075], [-1.541, 4.621, -5.99], [-1.536, 7.698, -5.991], [-7.697, 4.618, -5.994], [-4.615, 4.617, -5.991], [1.538, 4.617, -5.989], [-4.618, 7.699, -5.989], [-1.541, 1.538, -5.988], [-1.539, 3.079, -4.899], [-1.541, 6.159, -4.898], [-7.697, 6.156, -4.898], [1.54, 6.155, -4.897], [-4.616, 3.08, -4.898], [-4.617, 6.158, -4.899], [-7.698, 3.081, -4.898], [0.0, 0.0, -3.81], [0.0, 3.079, -3.81], [-6.157, 3.079, -3.81], [-6.157, 6.157, -3.81], [0.0, 6.157, -3.81], [-3.079, 3.079, -3.81], [-3.079, 6.157, -3.81], [0.0, 1.539, -2.721], [0.0, 4.618, -2.721], [-6.157, 4.618, -2.721], [-6.157, 7.696, -2.721], [-3.079, 1.539, -2.721], [-3.079, 4.618, -2.721], [-3.079, 7.696, -2.721], [-4.618, 7.696, -1.633], [-7.696, 4.618, -1.633], [-4.618, 1.539, -1.633], [-4.618, 4.618, -1.633], [1.539, 4.618, -1.633], [-1.539, 1.539, -1.633], [-1.539, 4.618, -1.633], [-7.696, 3.079, -0.544], [-7.696, 6.157, -0.544], [-4.618, 3.079, -0.544], [-4.618, 6.157, -0.544], [1.539, 6.157, -0.544], [-1.539, 3.079, -0.544], [-1.539, 6.157, -0.544], [-3.079, 6.157, 0.544], [-6.157, 3.079, 0.544], [0.0, 6.157, 0.544], [-3.079, 3.079, 0.544], [-6.157, 6.157, 0.544], [0.0, 0.0, 0.544], [0.0, 3.079, 0.544], [-3.079, 7.696, 1.633], [-6.157, 4.618, 1.633], [-3.079, 1.539, 1.633], [-3.079, 4.618, 1.633], [-6.157, 7.696, 1.633], [0.0, 1.539, 1.633], [0.0, 4.618, 1.633], [-1.539, 4.618, 2.721], [-4.618, 1.539, 2.721], [1.539, 4.618, 2.721], [-1.539, 1.539, 2.721], [-4.618, 4.618, 2.721], [-4.618, 7.696, 2.721], [-7.696, 4.618, 2.721], [-1.539, 6.157, 3.81], [-4.618, 3.079, 3.81], [1.539, 6.157, 3.81], [-1.539, 3.079, 3.81], [-4.618, 6.157, 3.81], [-7.696, 3.079, 3.81], [1.539, 3.079, 3.81], [-0.0, 3.075, 4.897], [0.001, 6.159, 4.899], [-6.157, 6.149, 4.9], [-0.0, 0.002, 4.897], [-3.078, 3.081, 4.898], [-3.08, 6.155, 4.898], [-6.158, 3.084, 4.902], [-6.162, 4.615, 6.014], [-3.087, 4.618, 5.996], [-6.157, 7.694, 5.974], [-0.019, 4.613, 5.986], [0.011, 1.542, 5.996], [-3.059, 1.544, 5.988], [-3.076, 7.698, 5.985], [-4.619, 4.62, 7.095], [1.535, 4.616, 7.046], [-7.701, 4.608, 7.117], [-1.56, 4.624, 7.092], [-1.519, 1.546, 7.087], [-1.522, 7.683, 7.055], [-4.624, 7.701, 7.065], [-4.601, 3.056, 8.148], [-7.703, 6.173, 8.159], [-4.625, 6.174, 8.162], [1.553, 6.153, 8.125], [-1.549, 3.082, 8.209], [-1.538, 6.166, 8.158], [-7.702, 3.054, 8.199], [0.016, 3.273, 9.267], [-6.163, 6.315, 9.266], [-6.108, 2.883, 9.269], [0.042, 6.092, 9.23], [-3.097, 6.357, 9.264], [-3.115, 2.988, 9.295], [3.028, 5.97, 9.282], [-1.435, 2.24, 11.638], [-1.471, 6.742, 11.68], [1.564, 4.306, 11.58], [-4.572, 4.782, 11.493], [-7.604, 2.993, 11.729], [-2.269, 4.24, 12.707], [0.793, 1.816, 12.801], [-5.362, 6.73, 12.696], [0.768, 6.146, 12.79], [-5.354, 2.457, 12.802], [-2.707, 5.298, 13.325], [0.372, 2.906, 13.383], [-2.722, 1.035, 13.47], [-5.781, 7.753, 13.389], [-5.775, 3.534, 13.419], [-0.484, 4.813, 14.627], [-3.575, 2.974, 14.601], [-3.556, 7.249, 14.64], [-6.658, 5.432, 14.59], [-0.491, 0.469, 14.642], [-1.311, 2.441, 15.89], [1.739, 4.283, 15.91], [-4.404, 4.917, 15.9], [-1.363, 6.74, 15.912], [-7.498, 3.039, 15.892], [-1.729, 3.494, 16.505], [1.33, 5.345, 16.522], [-4.815, 5.965, 16.524], [-4.825, 1.67, 16.496], [-7.9, 4.106, 16.5], [-5.668, 7.903, 17.768], [-5.678, 3.622, 17.748], [-2.605, 1.148, 17.736], [0.501, 2.981, 17.775], [-2.572, 5.435, 17.779], [-0.356, 0.625, 19.005], [-6.525, 5.554, 19.026], [-3.445, 3.088, 19.01], [-0.371, 4.922, 19.033], [-3.435, 7.397, 19.014], [-0.769, 1.677, 19.617], [-6.935, 6.62, 19.634], [-3.858, 4.138, 19.629], [-0.756, 6.008, 19.612], [-6.923, 2.302, 19.617]]}}, {"contact_face": "(101)", "contact_strains_percent": [-4.3, -6.4], "area_angstrom2": 47.4, "formula": "C77Si50Y20", "electron_barrier_eV": 0.44, "hole_barrier_eV": 1.78, "interface_energy_J_per_m2": 1.11, "rough_electron_barriers_at_the_semiconductors_upper_and_lower_faces_from_the_field_in_its_middle_eV": [0.23, 0.65], "k_mesh": [4, 4, 1], "largest_force_eV_per_angstrom": 0.114, "relaxation_settled": true, "thickest_mixed_layer_angstrom": 0.0, "contact_atoms": 52, "contact_atoms_over_3.6_angstrom_from_the_semiconductors": 44, "structure_from_the_learned_potential": {"lattice_angstrom": [[3.079, 6.157, 0.0], [-6.157, 3.079, 0.0], [-1.695, -0.837, 37.709]], "species": ["C", "C", "C", "C", "C", "C", "C", "C", "Y", "Y", "Y", "Y", "Si", "Si", "Si", "Si", "Si", "C", "C", "C", "C", "C", "Si", "Si", "Si", "Si", "Si", "C", "C", "C", "C", "C", "Si", "Si", "Si", "Si", "Si", "C", "C", "C", "C", "C", "Si", "Si", "Si", "Si", "Si", "C", "C", "C", "C", "C", "Si", "Si", "Si", "Si", "Si", "C", "C", "C", "C", "C", "Si", "Si", "Si", "Si", "Si", "C", "C", "C", "C", "C", "Si", "Si", "Si", "Si", "Si", "C", "C", "C", "C", "C", "Si", "Si", "Si", "Si", "Si", "C", "C", "C", "C", "C", "Si", "Si", "Si", "Si", "Si", "C", "C", "C", "C", "C", "Si", "Si", "Si", "Si", "Si", "Y", "Y", "Y", "Y", "C", "C", "C", "C", "C", "C", "C", "C", "Y", "Y", "Y", "Y", "C", "C", "C", "C", "C", "C", "C", "C", "Y", "Y", "Y", "Y", "C", "C", "C", "C", "C", "C", "C", "C", "Y", "Y", "Y", "Y"], "cartesian_positions_angstrom": [[-4.388, 4.413, -14.772], [-1.306, 6.8, -14.754], [1.73, 5.216, -14.739], [-1.321, 3.004, -14.724], [-3.897, 5.353, -14.018], [2.214, 6.177, -13.992], [-0.837, 7.743, -13.986], [-0.863, 3.945, -13.945], [0.058, 1.852, -12.922], [-3.046, 7.192, -12.888], [0.064, 5.75, -12.708], [-3.049, 3.339, -12.678], [-1.488, 4.657, -10.383], [-1.333, 1.556, -10.384], [1.633, 4.602, -10.36], [-4.768, 4.611, -10.349], [-1.731, 7.685, -10.342], [-1.538, 3.104, -9.284], [1.547, 6.171, -9.273], [-4.625, 3.069, -9.257], [-1.541, 6.157, -9.245], [-4.619, 6.152, -9.24], [-3.076, 3.079, -8.188], [0.01, 6.172, -8.181], [-0.001, 3.096, -8.168], [-3.084, 6.146, -8.16], [3.073, 6.158, -8.16], [-3.074, 1.547, -7.09], [0.002, 4.632, -7.085], [-3.08, 4.609, -7.082], [-0.004, 1.548, -7.082], [-3.082, 7.694, -7.078], [-1.537, 7.698, -5.993], [-1.538, 4.62, -5.992], [-1.54, 1.544, -5.99], [-4.619, 4.617, -5.99], [1.538, 4.621, -5.987], [-4.619, 3.079, -4.901], [1.539, 3.079, -4.9], [1.538, 6.161, -4.9], [-1.539, 3.082, -4.9], [-1.539, 6.159, -4.902], [0.0, 6.157, -3.81], [-3.079, 3.079, -3.81], [-3.079, 6.157, -3.81], [0.0, 0.0, -3.81], [0.0, 3.079, -3.81], [-3.079, 1.539, -2.721], [-3.079, 4.618, -2.721], [-3.079, 7.696, -2.721], [0.0, 1.539, -2.721], [0.0, 4.618, -2.721], [1.539, 4.618, -1.633], [-1.539, 1.539, -1.633], [-1.539, 4.618, -1.633], [-1.539, 7.696, -1.633], [-4.618, 4.618, -1.633], [1.539, 6.157, -0.544], [-1.539, 3.079, -0.544], [-1.539, 6.157, -0.544], [-4.618, 3.079, -0.544], [1.539, 3.079, -0.544], [-3.079, 6.157, 0.544], [0.0, 0.0, 0.544], [0.0, 3.079, 0.544], [0.0, 6.157, 0.544], [-3.079, 3.079, 0.544], [-3.079, 7.696, 1.633], [0.0, 1.539, 1.633], [0.0, 4.618, 1.633], [-3.079, 1.539, 1.633], [-3.079, 4.618, 1.633], [-1.539, 4.618, 2.721], [-1.539, 7.696, 2.721], [-4.618, 4.618, 2.721], [1.539, 4.618, 2.721], [-1.539, 1.539, 2.721], [-1.539, 6.157, 3.81], [-4.618, 3.079, 3.81], [1.539, 3.079, 3.81], [1.539, 6.157, 3.81], [-1.539, 3.079, 3.81], [0.006, 3.071, 4.896], [-0.0, 6.154, 4.894], [-3.083, 3.082, 4.894], [-3.079, 6.162, 4.902], [0.002, -0.007, 4.903], [-0.025, 7.698, 5.98], [0.023, 4.611, 5.985], [-3.08, 4.622, 5.99], [0.004, 1.53, 5.996], [-3.079, 7.696, 6.015], [-1.519, 4.617, 7.04], [-1.566, 1.528, 7.041], [-4.612, 4.616, 7.095], [-1.541, 7.705, 7.108], [1.543, 4.602, 7.112], [-1.545, 3.072, 8.084], [-1.511, 6.144, 8.156], [1.503, 6.161, 8.159], [-4.605, 6.143, 8.228], [-4.614, 3.087, 8.23], [-0.081, 2.87, 9.225], [-0.056, 0.29, 9.232], [-3.015, 5.934, 9.265], [-2.986, 3.236, 9.262], [-0.007, 6.134, 9.294], [-4.697, 2.398, 11.518], [-1.637, 4.806, 11.587], [-1.556, 1.099, 11.632], [1.463, 3.424, 11.651], [-3.874, 4.307, 12.717], [2.393, 5.183, 12.81], [-0.72, 6.619, 12.807], [-0.702, 2.867, 12.859], [-3.398, 5.236, 13.503], [-0.249, 7.584, 13.546], [2.873, 6.115, 13.58], [-0.218, 3.818, 13.607], [-2.43, 7.107, 14.798], [0.668, 1.781, 14.868], [0.696, 5.637, 14.861], [-2.424, 3.29, 14.821], [-4.575, 2.8, 16.185], [1.614, 3.614, 16.202], [-1.486, 1.329, 16.209], [-1.502, 5.152, 16.185], [-4.108, 3.745, 16.924], [2.076, 4.561, 16.938], [-1.012, 2.271, 16.945], [-1.018, 6.084, 16.929], [-3.18, 5.612, 18.251], [-0.097, 0.239, 18.262], [-0.084, 4.098, 18.264], [-3.17, 1.777, 18.267], [-2.252, 7.467, 19.585], [0.825, 2.077, 19.577], [0.83, 5.94, 19.588], [-2.239, 3.644, 19.592], [-1.773, 8.406, 20.321], [1.295, 3.018, 20.316], [1.295, 6.883, 20.33], [-1.765, 4.586, 20.329], [-3.932, 4.109, 21.694], [2.204, 4.858, 21.67], [-0.851, 2.563, 21.678], [-0.838, 6.432, 21.723]]}, "structure_relaxed_in_r2scan": {"lattice_angstrom": [[3.079, 6.157, 0.0], [-6.157, 3.079, 0.0], [-1.742, -0.781, 37.794]], "species": ["C", "C", "C", "C", "C", "C", "C", "C", "Y", "Y", "Y", "Y", "Si", "Si", "Si", "Si", "Si", "C", "C", "C", "C", "C", "Si", "Si", "Si", "Si", "Si", "C", "C", "C", "C", "C", "Si", "Si", "Si", "Si", "Si", "C", "C", "C", "C", "C", "Si", "Si", "Si", "Si", "Si", "C", "C", "C", "C", "C", "Si", "Si", "Si", "Si", "Si", "C", "C", "C", "C", "C", "Si", "Si", "Si", "Si", "Si", "C", "C", "C", "C", "C", "Si", "Si", "Si", "Si", "Si", "C", "C", "C", "C", "C", "Si", "Si", "Si", "Si", "Si", "C", "C", "C", "C", "C", "Si", "Si", "Si", "Si", "Si", "C", "C", "C", "C", "C", "Si", "Si", "Si", "Si", "Si", "Y", "Y", "Y", "Y", "C", "C", "C", "C", "C", "C", "C", "C", "Y", "Y", "Y", "Y", "C", "C", "C", "C", "C", "C", "C", "C", "Y", "Y", "Y", "Y", "C", "C", "C", "C", "C", "C", "C", "C", "Y", "Y", "Y", "Y"], "cartesian_positions_angstrom": [[-4.381, 4.359, -14.772], [-1.307, 6.749, -14.772], [1.743, 5.152, -14.762], [-1.334, 2.915, -14.753], [-3.899, 5.308, -14.022], [2.223, 6.104, -14.005], [-0.838, 7.674, -13.98], [-0.862, 3.836, -13.956], [0.055, 1.761, -12.893], [-3.041, 7.126, -12.848], [0.048, 5.649, -12.73], [-3.036, 3.272, -12.665], [-1.456, 4.65, -10.357], [-1.428, 1.55, -10.369], [1.538, 4.603, -10.359], [-4.723, 4.593, -10.353], [-1.634, 7.68, -10.348], [-1.542, 3.088, -9.26], [1.544, 6.162, -9.259], [-4.619, 3.064, -9.248], [-1.538, 6.16, -9.227], [-4.618, 6.143, -9.251], [-3.08, 3.076, -8.17], [0.007, 6.168, -8.164], [0.001, 3.083, -8.163], [-3.083, 6.144, -8.157], [3.076, 6.151, -8.154], [-3.074, 1.542, -7.072], [0.001, 4.622, -7.074], [-3.078, 4.607, -7.07], [-0.005, 1.543, -7.07], [-3.083, 7.689, -7.067], [-1.537, 7.698, -5.986], [-1.538, 4.616, -5.986], [-1.542, 1.536, -5.982], [-4.618, 4.617, -5.987], [1.535, 4.615, -5.984], [-4.618, 3.08, -4.895], [1.539, 3.076, -4.894], [1.539, 6.152, -4.893], [-1.538, 3.077, -4.895], [-1.539, 6.156, -4.897], [0.0, 6.157, -3.81], [-3.079, 3.079, -3.81], [-3.079, 6.157, -3.81], [0.0, 0.0, -3.81], [0.0, 3.079, -3.81], [-3.079, 1.539, -2.721], [-3.079, 4.618, -2.721], [-3.079, 7.696, -2.721], [0.0, 1.539, -2.721], [0.0, 4.618, -2.721], [1.539, 4.618, -1.633], [-1.539, 1.539, -1.633], [-1.539, 4.618, -1.633], [-1.539, 7.696, -1.633], [-4.618, 4.618, -1.633], [1.539, 6.157, -0.544], [-1.539, 3.079, -0.544], [-1.539, 6.157, -0.544], [-4.618, 3.079, -0.544], [1.539, 3.079, -0.544], [-3.079, 6.157, 0.544], [0.0, 0.0, 0.544], [0.0, 3.079, 0.544], [0.0, 6.157, 0.544], [-3.079, 3.079, 0.544], [-3.079, 7.696, 1.633], [0.0, 1.539, 1.633], [0.0, 4.618, 1.633], [-3.079, 1.539, 1.633], [-3.079, 4.618, 1.633], [-1.539, 4.618, 2.721], [-1.539, 7.696, 2.721], [-4.618, 4.618, 2.721], [1.539, 4.618, 2.721], [-1.539, 1.539, 2.721], [-1.539, 6.157, 3.81], [-4.618, 3.079, 3.81], [1.539, 3.079, 3.81], [1.539, 6.157, 3.81], [-1.539, 3.079, 3.81], [0.003, 3.078, 4.896], [-0.001, 6.157, 4.896], [-3.082, 3.081, 4.894], [-3.078, 6.163, 4.899], [0.002, -0.002, 4.899], [-0.018, 7.699, 5.984], [0.014, 4.616, 5.988], [-3.077, 4.623, 5.982], [-0.002, 1.536, 5.988], [-3.077, 7.699, 6.004], [-1.526, 4.621, 7.053], [-1.561, 1.536, 7.051], [-4.613, 4.62, 7.073], [-1.544, 7.709, 7.104], [1.547, 4.611, 7.098], [-1.549, 3.077, 8.106], [-1.527, 6.147, 8.171], [1.52, 6.167, 8.16], [-4.609, 6.146, 8.187], [-4.615, 3.099, 8.2], [-0.057, 2.936, 9.235], [-0.035, 0.239, 9.257], [-3.052, 5.964, 9.272], [-3.022, 3.21, 9.271], [-0.002, 6.145, 9.295], [-4.744, 2.464, 11.67], [-1.659, 4.809, 11.61], [-1.639, 1.082, 11.648], [1.431, 3.377, 11.735], [-3.865, 4.321, 12.819], [2.31, 5.164, 12.891], [-0.758, 6.611, 12.853], [-0.762, 2.823, 12.896], [-3.393, 5.262, 13.602], [-0.311, 7.554, 13.637], [2.796, 6.112, 13.641], [-0.286, 3.768, 13.662], [-2.47, 7.115, 14.905], [0.639, 1.766, 14.935], [0.637, 5.598, 14.927], [-2.469, 3.274, 14.89], [-4.606, 2.815, 16.263], [1.563, 3.608, 16.28], [-1.528, 1.301, 16.28], [-1.539, 5.137, 16.262], [-4.148, 3.762, 17.01], [2.028, 4.553, 17.025], [-1.053, 2.246, 17.016], [-1.068, 6.075, 17.01], [-3.225, 5.61, 18.324], [-0.143, 0.227, 18.335], [-0.136, 4.081, 18.334], [-3.217, 1.762, 18.328], [-2.295, 7.45, 19.665], [0.771, 2.06, 19.659], [0.776, 5.915, 19.657], [-2.296, 3.611, 19.662], [-1.823, 8.397, 20.394], [1.245, 3.006, 20.388], [1.246, 6.857, 20.399], [-1.826, 4.551, 20.404], [-3.977, 4.106, 21.778], [2.161, 4.854, 21.754], [-0.901, 2.546, 21.76], [-0.89, 6.408, 21.786]]}}], "notes_on_the_results": {"notes": ["the search could add or remove atoms at the chemical potentials given, as if from a reservoir, and the interface energy includes what that gained; had the two crystals been their only source, with pure elements left over, the same cells would give 1.81 J/m², or less if those elements reacted in turn"]}, "run_times": ["structure search with the learned potential PET-MAD, 8 runs (147 to 267 atoms): 693 to 1,406 s each on 16 vCPUs (AMD EPYC, Intel Xeon).", "r²SCAN relaxation in our DFT code, 3 runs (147 to 230 atoms): 122 to 380 s each on 16 vCPUs (AMD EPYC).", "r²SCAN single point in our DFT code (230 atoms): 383 s on 16 vCPUs (AMD EPYC).", "r²SCAN single point in our DFT code, 2 runs (147 to 198 atoms): 98 to 135 s each on 16 vCPUs (AMD EPYC, Intel Xeon)."]}